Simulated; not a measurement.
{"formula": "CaSc(BO3)2", "space_group": "R-3", "property": "plasma frequency and Fermi velocity", "method": {"name": "r²SCAN", "program": "The DFT code and BoltzTraP2 26.3.1", "known_error": "In our tests on 28 metals, its plasma frequencies missed the measured ones by 13% in the median and were mostly too high, most of all in the magnets Fe and FeSn, at 1.7 and 2.6 times the measured."}, "notes": ["BoltzTraP2 interpolated the bands from 904 irreducible k-points. The sums over the Fermi surface are at 300 K, without spin–orbit coupling. The plasma frequency is Drude's, unscreened. All electrons are taken to have one mean free path λ, which isn't calculated. Correlations that make electrons heavier are left out.", "These are the figures of the magnetic order that is given, and can change much with that order.", "The remaining notes are on the crystal's structure and ground state.", "r²SCAN can give a metal moments that are too large, or that the real one lacks, and can choose the wrong order."], "caution": "The crystal's structure or ground state is in some doubt; see the notes after the results.", "values": {"plasma_frequency_eV": 1.17, "rms_fermi_velocity_1e5_m_per_s": 1.12, "resistivity_times_mean_free_path_1e-16_ohm_m2": 43.7, "lowest_plasma_frequency_eV": 0.5, "highest_plasma_frequency_eV": 1.39, "resistivity_times_mean_free_path_along_best_axis_1e-16_ohm_m2": 31.7, "resistivity_times_mean_free_path_along_worst_axis_1e-16_ohm_m2": 182, "spin_polarisation_of_current_percent": -100}, "structure": {"cell": {"a": 4.898, "c": 16.322}, "sites": [["Ca", "3a", 0, 0, 0], ["Sc", "3b", 0, 0, 0.5], ["B", "6c", 0, 0, 0.2431], ["O", "18f", 0.0276, 0.2919, 0.244]], "relaxed_in": "r²SCAN", "starting_structure": "a calculated one from the Alexandria database"}, "ground_state": {"method": "r²SCAN", "program": "dft", "energy_above_hull_meV_per_atom": 113, "magnetic_order": "ferromagnetic", "kind_of_order_is_decided_in_this_method": false}, "notes_on_the_results": {"notes": ["The plasma frequency is 1.39 eV in the ab plane and 0.50 along c, with a root mean square of 1.17.", "The resistivity times λ is 31.7 × 10⁻¹⁶ Ω m² in the ab plane and 182 along c, with a harmonic mean of 43.7.", "The mean plasma frequency is 0.00 eV for the majority spin and 1.17 eV for the minority spin, which add in squares. In these sums the two spins have 0.00 and 0.47 states per eV and atom. With one relaxation time, the current's spin polarisation is 100%, in favour of the minority spin.", "The remaining notes are on the crystal's structure and ground state.", "The magnetic order is undecided, since a rougher run with opposed spins, which are slight within the atomic spheres, ended near or below parallel spins and wasn't followed up.", "The crystal's carriers and moments are those of holes in its anions' p bands. A functional without exact exchange spreads such holes too far, and so can a hybrid on the same symmetric structure. A real crystal would probably trap them, on single anions or in bonds between two, and not be a magnetic metal."]}, "run_times": {"this_property": ["r²SCAN single point with band energies, 5 runs (10 atoms, 800 k-points, spin-polarised): from 12 s (bands at 114 k-points) to 23 s (bands at 904 k-points) on 16 vCPUs (AMD EPYC), summing to 98 s.", "BoltzTraP2, band interpolation and Boltzmann transport, 3 runs (10 atoms): from 4 s (4 bands, 114 irreducible k-points) to 6 s (7 bands, 904 irreducible k-points) on 4 vCPUs (AMD EPYC), summing to 14 s.", "Together these used 27 vCPU-minutes."]}}